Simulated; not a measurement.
{"formula": "Ag2ZnSiO4", "space_group": "Pc", "property": "core-level binding energy in X-ray photoemission", "of": {"line": "Si 2p3/2"}, "method": {"name": "HSE06 without the valence electrons' spin–orbit coupling, with a core electron taken out of one atom in a supercell of 64 atoms, and the valence electrons relaxed (ΔSCF)", "program": "dft", "known_error": "In our tests without moments, this calculation in HSE06 missed 25 measured lines of B to Ti by 0.45 eV on average, mostly on the low side."}, "notes": ["The hole leaves the supercell charged. The DFT code adds 0.55 eV for its periodic images, with the electrons' permittivity of 4.0 to 4.1 that it gives in r²SCAN.", "Counted from the valence band's top, an energy tells as much of that top as of the atom's charge, and a spectrum that is counted from the Fermi level would lie higher.", "The energies are the calculation's own, with no measured line to set their scale. In the supercell, the DFT code's search for a lower state of the electrons was off. Satellites, vibrations and surfaces are left out.", "The remaining notes are on the crystal's structure and ground state.", "r²SCAN puts Cu's and Ag's filled d levels too high, so such a compound's gap is typically 0.8 to 1.5 eV too narrow, and can close."], "values": {"binding_energy_from_the_valence_band_top_eV": 98.8, "counted_from": "the valence band's top"}, "structure": {"cell": {"a": 5.468, "b": 5.454, "c": 8.779, "beta": 127.53}, "sites": [["Ag", "2a", 0, 0.1992, 0], ["Ag", "2a", 0.2194, 0.2986, 0.7348], ["Zn", "2a", 0.4805, 0.1912, 0.4919], ["Si", "2a", 0.7337, 0.3117, 0.2436], ["O", "2a", 0.0643, 0.2892, 0.2812], ["O", "2a", 0.4735, 0.154, 0.0509], ["O", "2a", 0.6248, 0.4012, 0.7109], ["O", "2a", 0.7683, 0.2069, 0.4305]], "relaxed_in": "r²SCAN", "starting_structure": "a measured one from the Crystallography Open Database"}, "ground_state": {"method": "r²SCAN", "program": "dft", "energy_above_hull_meV_per_atom": 15, "magnetic_order": "none"}, "notes_on_the_results": {"notes": ["The same calculation in plain r²SCAN gives 101.39 eV. Part of that difference is the core's own, and alike in all of the element's crystals."]}, "run_times": {"this_property": ["HSE06 single point (16 atoms, 32 k-points): 63 s on 16 vCPUs (Intel Xeon).", "r²SCAN DFPT permittivity and Born charges with their ground state (16 atoms, 150 k-points, 600-point k-mesh for the field's response in a reduced basis): 9.2 min on 16 vCPUs (Intel Xeon).", "pydefect, image-charge correction: 1 s on 4 vCPUs (Intel Xeon).", "HSE06 ΔSCF core-level binding energy from a ground state and a spin-polarised core-hole run (64 atoms, 2×2×2 k-mesh): 18 min on 32 vCPUs (AMD EPYC).", "r²SCAN single point (16 atoms, 32 k-points): 13 s on 4 vCPUs (Intel Xeon).", "r²SCAN ΔSCF core-level binding energy from a ground state and a spin-polarised core-hole run (64 atoms, 2×2×2 k-mesh): 85 s on 16 vCPUs (AMD EPYC).", "Together these used 13 vCPU-hours."]}}